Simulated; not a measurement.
{"material": "amorphous Si₅₉Al₄₁ oxynitride with 59% N", "nominal_atomic_percent": {"Al": 17.18, "N": 34.27, "O": 23.82, "Si": 24.73}, "how_its_cells_were_made": "The learned potential PET-MAD-S 1.6 cooled 6 melts of about 105 atoms (starting temperature 3800 to 4100 K) at 83 to 90 K/ps, with its pressure corrected to DFT's, to 45% of their starting temperature, and then to 300 K in a few ps. VASP, in r²SCAN+rVV10 without spin, then relaxed each glass's atoms and volume at 0 K. Springs kept the hot anions from pairing. So fast a quench leaves more disorder than a real glass has, and the composition may really crystallise or unmix.", "cell": "Number 2 of 6. One cell's values scatter about the glass's.", "atoms_in_the_cell": {"Al": 18, "N": 36, "O": 25, "Si": 26}, "structure": {"method": "A learned potential's quench, last relaxed in r²SCAN+rVV10 by our DFT code.", "cubic_cell_side_angstrom": 10.631, "positions_angstrom": {"Al": [[2.52, 0.55, 6.27], [10.21, 2.01, 9.26], [5.58, 9.33, 7.64], [4.02, 2.78, 7.8], [3.14, 1.27, 3.75], [4.86, 6.67, 8.67], [1.05, 8.82, 0.09], [0.08, 9.41, 7.64], [1.92, 6.87, 8.54], [8.52, 2.75, 7.38], [2.28, 3.78, 5.33], [6.53, 1.51, 9.43], [5.23, 10.26, 4.66], [10.51, 4.57, 6.99], [7.56, 8.02, 9.67], [10.31, 5.22, 3.86], [10.17, 3.55, 1.62], [1.11, 8.62, 5.3]], "N": [[6.69, 7.73, 3.32], [9.91, 5.74, 10.27], [2.63, 1.22, 0.2], [1.86, 1.93, 5.1], [6.52, 0.11, 8.13], [0.93, 8.77, 3.5], [5.31, 8.72, 5.82], [2.71, 3.22, 9.08], [6.33, 10.44, 3.11], [4.39, 1.59, 2.44], [10.2, 2.91, 3.4], [3.5, 7.32, 7.64], [8.28, 1.94, 5.56], [3.72, 3.99, 6.44], [8.42, 1.67, 8.94], [0.49, 8.22, 9.02], [4.97, 6.27, 5.25], [9.35, 10.53, 7.08], [8.44, 6.94, 8.42], [7.46, 6.92, 0.58], [7.17, 2.71, 3.35], [1.72, 1.61, 2.5], [2.02, 5.87, 10.19], [8.24, 9.34, 4.85], [3.11, 3.92, 1.14], [4.63, 5.2, 9.72], [3.35, 1.02, 7.8], [10.23, 0.33, 4.09], [7.66, 6.91, 5.82], [0.35, 10.22, 1.14], [2.59, 7.64, 4.99], [8.52, 4.34, 1.46], [0.51, 5.99, 7.75], [5.74, 2.86, 8.51], [6.06, 5.48, 7.59], [0.67, 4.99, 2.07]], "O": [[10.31, 2.98, 7.74], [7.43, 4.58, 9.73], [1.43, 9.85, 6.55], [10.26, 8.2, 6.22], [6.19, 5.32, 2.44], [0.03, 2.31, 0.42], [8.53, 4.59, 4.07], [0.58, 4.54, 5.34], [6.24, 3.8, 5.54], [5.9, 8.09, 8.88], [9.77, 6.84, 4.17], [8.85, 9.28, 2.31], [8.48, 9.51, 9.5], [4.94, 7.41, 1.14], [8.61, 4.57, 6.99], [2.74, 6.48, 2.54], [3.48, 10.57, 4.82], [2.78, 4.12, 3.72], [2.82, 8.74, 0.01], [0.53, 7.55, 1.15], [5.01, 10.0, 0.8], [6.39, 1.42, 0.55], [5.55, 1.23, 5.37], [0.87, 0.84, 9.02], [3.46, 8.94, 2.61]], "Si": [[5.62, 0.6, 1.73], [4.02, 8.76, 1.08], [2.42, 4.9, 2.39], [2.4, 7.9, 3.3], [6.31, 6.88, 1.84], [8.19, 0.01, 8.36], [3.21, 2.26, 1.44], [8.31, 5.46, 0.19], [2.4, 1.53, 9.14], [8.71, 2.9, 4.14], [1.11, 1.03, 0.96], [5.13, 4.83, 6.15], [6.24, 7.37, 4.97], [10.08, 6.73, 8.82], [7.53, 9.27, 3.26], [3.08, 4.54, 10.13], [9.06, 0.15, 5.41], [3.89, 7.45, 5.98], [10.41, 9.7, 2.69], [7.4, 4.29, 2.69], [0.65, 1.69, 3.88], [5.96, 4.4, 9.05], [7.7, 5.98, 7.25], [0.67, 6.05, 0.61], [6.55, 2.35, 4.92], [9.01, 7.78, 5.24]]}}, "density": {"method": "The volume that VASP's r²SCAN+rVV10 gave after the learned potential's quench.", "known_error": "It was 4% from the measured density (root mean square) in 45 oxide glasses and dense films.", "g_per_cm3": 2.93}, "thermal_conductivity": {"method": "Calculated by the harmonic theory of Allen and Feldman, in r²SCAN+rVV10 without spin, by our plane-wave PAW DFT code. That relaxed the cell's atoms again at its volume, to 0.003 eV/Å, and found its force constants by perturbation theory, at 500 eV and Γ. They were interpolated to 4×4×4 wavevectors, with the long-ranged forces of the Born charges. A mode's diffusivity sums its couplings to the others by the heat flux, and we gave that sum's delta function a Gaussian's standard deviation of 1.6 meV, which is four spacings of the lower half of the modes. The modes have Bose–Einstein statistics, and the structure is frozen at every temperature. Anharmonicity, the long free paths of sound waves, any electrons' heat and a film's interfaces are left out.", "known_error": "It usually reads low, and it failed its check on films. For about 55 bulk oxide glasses at room temperature, it gave a median 0.8 of the measured value, and 0.65 to 1.1 for eight in ten. About a quarter of those were measured as diffusivities, which we multiplied by our own heat capacities. For 19 oxide and nitride films the median was 0.8 too, but that range was 0.5 to 1.6, and it predicted the changes between one laboratory's films no better than assuming none. In–Zn and In–Ga–Zn oxides read 0.45 to 0.75, and no oxide of Hf or Zr could be checked. Other temperatures are nearly unchecked, and the cold values can be much lower still, as Si₃N₄'s was at 100 K.", "cautions": ["Some of these results are doubtful; see the notes after them."], "at_300_k_w_per_m_k": 1.25, "along_x_y_and_z_at_300_k_w_per_m_k": [1.32, 1.21, 1.24], "by_temperature_w_per_m_k": {"100 K": 0.48, "150 K": 0.759, "200 K": 0.973, "250 K": 1.13, "300 K": 1.25, "400 K": 1.42, "500 K": 1.52, "600 K": 1.58}, "notes_on_the_results": {"cautions": ["In this cell, halving or doubling the Gaussian changes the value at 100 K by 11%."]}}, "dielectric_response": {"method": "Perturbation theory in r²SCAN+rVV10 by our DFT code, on a shifted 2×2×2 mesh, with the ions' part from the harmonic modes at Γ. One soft mode can dominate that part in a cell.", "known_error": "These weren't themselves checked against measurements. In 356 oxide cells both constants were a median 2% above those of a method in VASP, whose static constant erred by about 25% against measured oxides. That one was 1.6 to 1.8 times too high for five of nine films with much La or Zr, and only 0.4 to 0.6 of the four highest measured constants, those of Nb₂O₅, SrTa₂O₆, LaLuO₃ and a bismuth borate.", "electronic_dielectric_constant": 3.45, "static_dielectric_constant": 8.0, "mean_born_charges_e": {"Al": 2.73, "N": -2.3, "O": -1.94, "Si": 3.16}}, "run_times": ["r²SCAN+rVV10 relaxation, perturbation theory with a field and Allen–Feldman sums in our DFT code (105 atoms): 393 s on 16 vCPUs (AMD EPYC)."]}